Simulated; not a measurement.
{"formula": "FeCO3", "space_group": "R-3c", "property": "relaxed structure and ground state", "method": {"name": "MS2", "program": "VASP 6.6.1", "in_general": "The crystal is relaxed with density functional theory in VASP, a plane-wave PAW code, using MS2, a meta-GGA functional, with spin. DFT starts from a learned potential's guess (PET-MAD or PET-OMat) where that lies near the starting structure, and from the starting structure too where the guess goes far. A few collinear magnetic orders are tried wherever a moment survives, and the relaxation keeps the starting symmetry unless such an order lowers it. All this is at 0 K, for perfectly ordered crystals, without zero-point energy, spin–orbit coupling, a Hubbard U or long-range dispersion forces. VASP gives the energies, forces and stresses, and our own optimiser moves the atoms and the cell, with the stress corrected for the finite cutoff. In our tests, runs on one structure settled in states up to 0.17 eV per atom apart, and volumes were up to 8% too small."}, "values": {"volume_Å3_per_atom": 8.31, "density_g_per_cm3": 4.63, "formation_energy_eV_per_atom": -1.308, "band_gap_eV": 1.93, "least_direct_gap_eV": 2.01, "magnetic_order": "none"}, "structure": {"cell": {"a": 4.515, "c": 14.126}, "sites": [["Fe", "6b", 0, 0, 0], ["C", "6a", 0, 0, 0.25], ["O", "18e", 0.285, 0, 0.25]], "relaxed_in": "MS2", "starting_structure": "a measured one from the Crystallography Open Database", "before_relaxation": {"space_group": "R-3c", "cell": {"a": 4.687, "c": 15.383}, "sites": [["Fe", "6b", 0, 0, 0], ["C", "6a", 0, 0, 0.25], ["O", "18e", 0.2743, 0, 0.25]]}}, "measured": ["Measured at an unlisted temperature: a = 4.687 Å and c = 15.383 Å (Elliot, Acta Crystallographica B, 2010; COD 2104746). The relaxed volume is 14.8% smaller. In the measured cell, the relaxed fractional coordinates put every atom within 0.05 Å of its measured place."], "notes_on_the_results": {"notes": ["Relaxed FeCO₃: space group R-3c, 10 atoms in the primitive cell, 8.31 Å³ per atom, 4.63 g/cm³", "Neighbours: Fe has 6 O at 2.01 Å [FeO₆ octahedron]. C has 3 O at 1.29 Å. O has 1 C at 1.29 Å and 2 Fe at 2.01 Å. The shortest Fe–Fe distance is 3.51 Å.", "Formation energy: −1.308 eV per atom, from ferromagnetic bcc Fe (space group Im-3m), graphite (space group P6_3/mmc) and O₂ molecules.", "Magnetism: no moments.", "This is the lowest state found from 23 collinear starts. On one structure close to the final one, rougher runs with fewer k-points give the states these energies in meV per Fe, by the share of Fe–Fe pairs that are opposed: 2/3 at 3.51 Å and 2/3 at 4.52 Å (3.3 μB on Fe), −325; 1/3 at 3.51 Å and 2/3 at 4.52 Å (3.3 μB on Fe), −320; half at 3.51 Å and 2/3 at 4.52 Å (3.3 μB on Fe), −310; parallel (3.3 μB on Fe), 0; all at 3.51 Å and none at 4.52 Å (3.2 μB on Fe), +12.0. With the full k-points, this state lies 164 meV per Fe below parallel spins. The list leaves out further states, from +7.0 up. In the list, the states at 0 and +12.0 are metals.", "Parallel spins gain 308 meV per Fe on leaving the crystal's symmetry, under which the electrons share a degenerate level's orbitals equally. That comes from filling some of those orbitals rather than others, together with the distortion, and mostly from the filling if the atoms hardly move. The comparison of the orders allows for it.", "Band gap (MS2): 1.93 eV, indirect, from the zone-boundary point k = (0, 0.5, 1) to a point near k = (0.01, 0.3, 0.08). The least direct gap is 2.01 eV, at a point near k = (0.01, 0.31, 0.16). Here k is in the reciprocal axes of the conventional cell."]}, "run_times": {"this_calculation": ["VASP, MS2 single point, 22 runs: from 2.2 min (10 atoms, 196 k-points, light settings) to 13 min (10 atoms, 108 k-points, spin-polarised, light settings) on 4 vCPUs, summing to 2.3 h.", "VASP, MS2 single point, 15 runs (spin-polarised): from 4.2 min (10 atoms, 675 k-points) to 3.1 h (40 atoms, 64 k-points, light settings) on 16 vCPUs, summing to 6.2 h.", "The learned potential PET-OMat, finite-difference Hessian to precondition DFT's relaxation, 11 runs: from 8 s (10 atoms) to 17 s (20 atoms) on 4 vCPUs, summing to 2.0 min.", "VASP, MS2 relaxation, 10 runs: from 8.1 min (10 atoms, 200 k-points, 6 steps) to 4.5 h (40 atoms, 12 k-points, spin-polarised, 10 steps) on 16 vCPUs, summing to 9.3 h.", "VASP, MS2 relaxation (10 atoms, 4×4×4 k-mesh, 3 steps): 4.5 min on 4 vCPUs (AMD EPYC).", "VASP, MS2 single point with band energies (10 atoms, 100 k-points, bands at 186 k-points): 10 min on 4 vCPUs (AMD EPYC).", "Together these used 258 vCPU-hours."]}}